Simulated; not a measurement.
{"formula": "Cu2CdGeSe3S", "space_group": "Cm", "property": "relaxed structure and formation energy", "method": {"name": "r²SCAN", "program": "dft", "known_error": "On compounds other than oxides and halides in our tests, it missed measured formation enthalpies by 0.06 eV per atom and volumes by 1.6% on average. Its competing phases and elements may have used any of our builds. Put on one zero, their energies agreed within 0.13 meV per atom in nine of ten, but about one magnetic run in fifty ended in another state."}, "notes": ["A learned potential took the relaxation's first steps, and DFT finished it. No distortion of lower symmetry was looked for, except any that an order of spins or orbitals brings, so the crystal may be unstable against one.", "The hull is built from a list of measured and predicted phases of these elements, in the same method. Most of those were relaxed by a learned potential and then loosely by DFT, which in a few left the potential's cell as it was.", "In our tests the cohesive energies of 22 transition metals missed by 0.4 eV per atom on average, and a compound carries its elements' errors in proportion.", "A label such as Se1 counts that element's sites, in the structure's order.", "The formation energy is relative to fcc Cu, hcp Cd, diamond Ge, trigonal Se and orthorhombic S₈.", "Our list of phases has no other structure of this formula, so none was compared.", "r²SCAN puts Cu's and Ag's filled d levels too high, so such a compound's gap is typically 0.6 to 1.1 eV too narrow, and can close."], "caution": "Some of these results are doubtful; see the notes after them.", "values": {"formation_energy_eV_per_atom": -0.441, "energy_above_hull_meV_per_atom": 9, "cohesive_energy_eV_per_atom": 3.35, "band_gap_eV": 0.3, "gap_is_direct": true, "least_direct_gap_eV": 0.3, "density_g_per_cm3": 5.43, "volume_Å3_per_atom": 22.21, "magnetic_order": "none", "dimensions_of_bonding": 3, "is_polar": true, "nearest_neighbours_Å": {"Cu–S": 2.27, "Ge–S": 2.28, "Ge–Se": 2.39, "Cd–S": 2.57}, "neighbours": {"Cu": "1 S at 2.27 Å and 3 Se (2 at 2.42 and 1 at 2.43 Å) [CuSSe₃ tetrahedron, angles 101 to 119°]", "Cd": "1 S at 2.57 Å and 3 Se (2 at 2.65 and 1 at 2.66 Å) [CdSSe₃ tetrahedron, angles 107 to 114°]", "Ge": "1 S at 2.28 Å and 3 Se (2 at 2.39 and 1 at 2.40 Å) [GeSSe₃ tetrahedron, angles 103 to 113°]", "Se1": "1 Ge at 2.40 Å, 2 Cu at 2.43 Å and 1 Cd at 2.66 Å", "Se2": "1 Ge at 2.39 Å, 2 Cu at 2.42 Å and 1 Cd at 2.65 Å", "S": "2 Cu at 2.27 Å, 1 Ge at 2.28 Å and 1 Cd at 2.57 Å"}, "shortest_distances_of_other_pairs_Å": {"Cu–Ge": 3.78, "Cu–Cu": 3.8, "Cu–Cd": 3.81, "Cd–Ge": 3.95}, "lowest_mixture_of_other_formulas": [{"formula": "Cu5Ge2Se7", "space_group": "C2", "share_of_atoms": 0.45, "formation_energy_eV_per_atom": -0.311, "structure_is_by_analogy": true}, {"formula": "CdSe", "space_group": "P6_3mc", "share_of_atoms": 0.25, "formation_energy_eV_per_atom": -0.765, "structure_is_from": "the Materials Project"}, {"formula": "Cu5Ge2S7", "space_group": "C2", "share_of_atoms": 0.25, "formation_energy_eV_per_atom": -0.427, "structure_is_by_analogy": true}, {"formula": "GeSe2", "space_group": "P2_1/c", "share_of_atoms": 0.037, "formation_energy_eV_per_atom": -0.317, "structure_is_from": "the Materials Project"}, {"formula": "Ge", "share_of_atoms": 0.013}], "energy_above_that_mixture_meV_per_atom": 9}, "structure": {"cell": {"a": 8.054, "b": 8.074, "c": 6.76, "beta": 126.05}, "sites": [["Cu", "4b", 0, 0.2356, 0], ["Cd", "2a", 0.4869, 0, 0.4781], ["Ge", "2a", 0.9993, 0, 0.4831], ["Se", "2a", 0.6307, 0, 0.2102], ["Se", "4b", 0.1311, 0.2315, 0.757], ["S", "2a", 0.0929, 0, 0.2239]], "relaxed_in": "r²SCAN", "before_relaxation": {"source": "a calculated one from the Open Quantum Materials Database", "space_group": "Cm", "cell": {"a": 8.148, "b": 8.164, "c": 6.842, "beta": 125.92}, "sites": [["Cu", "4b", 0, 0.2371, 0], ["Cd", "2a", 0.4856, 0, 0.4817], ["Ge", "2a", 0.9994, 0, 0.4822], ["Se", "2a", 0.6293, 0, 0.212], ["Se", "4b", 0.1323, 0.2317, 0.7593], ["S", "2a", 0.0919, 0, 0.2199]]}}, "notes_on_the_results": {"notes": ["With a gap as narrow as this crystal's, r²SCAN can put the wrong valley lowest, as it does in Ge.", "Through its 3 Se and 1 S, Cu shares corners with 4 Cu (Cu–S/Se–Cu 113 to 123°), 4 Cd and 4 Ge. Through its 3 Se and 1 S, Cd shares corners with 8 Cu and 4 Ge. Through its 3 Se and 1 S, Ge shares corners with 8 Cu and 4 Cd.", "No moments survive from a start with parallel spins.", "The band gap is direct, at Γ."]}, "run_times": {"relaxation_and_ground_state": ["The learned potential PET-MAD, first guess at the structure, which DFT may not use (8 atoms): 13 s on 4 vCPUs (Intel Xeon).", "r²SCAN single point, 3 runs (8 atoms): from 13 s (60 k-points, spin-polarised) to 31 s (245 k-points) on 4 vCPUs (Intel Xeon), summing to 58 s.", "r²SCAN single point, 2 runs (8 atoms): 5 s (75 k-points, spin-polarised, light settings) and 7 s (256 k-points) on 16 vCPUs (AMD EPYC).", "r²SCAN relaxation (8 atoms, 5×5×5 k-mesh, 5 steps): 14 s on 16 vCPUs (Intel Xeon).", "r²SCAN single point with band energies (8 atoms, 128 k-points, bands at 186 k-points): 48 s on 4 vCPUs (Intel Xeon 6975P-C).", "r²SCAN single point with band energies (8 atoms, 128 k-points, bands at 5 k-points): 7 s on 16 vCPUs (Intel Xeon).", "Together these used 17 vCPU-minutes."]}}